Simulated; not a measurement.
{"material": "amorphous Si₈₁Al₁₉ oxide", "nominal_atomic_percent": {"Al": 6.54, "O": 65.58, "Si": 27.88}, "how_its_cells_were_made": "The learned potential PET-MAD-S 1.6 cooled 6 melts of about 99 atoms (starting temperature 3800 to 4400 K) at 83 to 97 K/ps, with its pressure corrected to DFT's, to 45% of their starting temperature, and then to 300 K in a few ps. VASP, in r²SCAN+rVV10 without spin, then relaxed each glass's atoms and volume at 0 K. Springs kept the hot anions from pairing. So fast a quench leaves more disorder than a real glass has, and the composition may really crystallise or unmix.", "cell": "Number 2 of 6. One cell's values scatter about the glass's.", "atoms_in_the_cell": {"Al": 6, "O": 63, "Si": 27}, "structure": {"method": "A learned potential's quench, last relaxed in r²SCAN+rVV10 by our DFT code.", "cubic_cell_side_angstrom": 11.141, "positions_angstrom": {"Al": [[2.43, 5.92, 9.21], [0.23, 4.47, 1.48], [7.89, 5.78, 6.99], [7.98, 1.04, 4.36], [9.16, 9.49, 2.68], [10.34, 2.53, 2.96]], "O": [[9.82, 1.93, 9.9], [8.31, 8.82, 1.33], [7.31, 4.17, 6.94], [10.46, 10.6, 10.52], [1.25, 5.54, 7.99], [3.75, 5.4, 1.78], [10.96, 10.05, 5.77], [6.17, 9.37, 9.56], [1.61, 6.78, 10.41], [3.68, 0.6, 1.93], [5.33, 3.75, 8.68], [4.23, 2.6, 3.63], [8.11, 11.11, 9.45], [2.62, 0.88, 5.01], [0.12, 5.46, 5.58], [8.04, 11.05, 2.92], [8.61, 8.76, 8.47], [7.62, 6.76, 5.6], [0.74, 7.78, 6.78], [6.42, 10.71, 0.67], [3.96, 9.84, 4.56], [1.58, 10.86, 0.56], [8.26, 1.47, 0.79], [9.17, 0.74, 5.52], [5.82, 8.15, 0.74], [8.61, 5.37, 3.68], [7.84, 6.39, 0.59], [6.92, 10.31, 7.2], [3.85, 7.43, 3.54], [10.86, 5.96, 0.91], [6.15, 1.54, 2.3], [9.14, 8.17, 3.86], [6.49, 1.72, 7.58], [9.78, 6.39, 7.43], [10.14, 7.17, 9.88], [7.18, 4.16, 1.81], [10.51, 10.41, 2.07], [1.9, 5.69, 3.61], [4.53, 0.15, 6.73], [1.75, 3.8, 1.13], [4.28, 2.94, 1.02], [6.92, 7.18, 2.96], [0.38, 1.53, 3.65], [4.04, 9.98, 11.1], [7.69, 6.35, 8.65], [1.63, 8.62, 4.44], [10.23, 3.04, 1.21], [3.34, 4.55, 10.35], [8.32, 3.92, 10.7], [4.89, 3.25, 6.18], [0.43, 1.48, 6.27], [11.05, 4.17, 3.24], [2.81, 9.32, 2.2], [1.7, 3.39, 4.99], [5.85, 5.08, 10.8], [6.46, 0.82, 5.1], [4.13, 6.17, 8.78], [10.23, 0.15, 7.97], [0.29, 8.52, 0.62], [4.31, 5.08, 4.41], [8.65, 2.63, 3.53], [6.53, 3.76, 4.28], [2.3, 9.92, 6.61]], "Si": [[0.13, 10.11, 0.69], [1.31, 1.8, 4.95], [1.1, 9.08, 5.9], [4.96, 3.64, 4.63], [0.94, 4.69, 4.43], [0.17, 7.1, 11.02], [7.22, 7.65, 1.42], [6.06, 3.26, 7.33], [3.26, 4.17, 0.83], [3.37, 10.8, 5.75], [7.22, 0.55, 1.61], [9.12, 2.6, 0.04], [3.06, 8.82, 3.69], [7.74, 4.07, 3.31], [0.25, 6.26, 6.98], [3.03, 10.49, 1.13], [9.68, 0.36, 9.45], [8.11, 6.94, 4.08], [4.57, 1.89, 2.22], [6.12, 0.46, 6.62], [4.81, 4.95, 9.58], [10.44, 0.32, 6.38], [7.29, 4.9, 0.36], [5.6, 9.53, 11.06], [7.43, 9.86, 8.66], [9.04, 7.23, 8.76], [3.48, 5.9, 3.3]]}}, "density": {"method": "The volume that VASP's r²SCAN+rVV10 gave after the learned potential's quench.", "known_error": "It was 4% from the measured density (root mean square) in 45 oxide glasses and dense films.", "g_per_cm3": 2.32}, "thermal_conductivity": {"method": "Calculated by the harmonic theory of Allen and Feldman, in r²SCAN+rVV10 without spin, by our plane-wave PAW DFT code. That relaxed the cell's atoms again at its volume, to 0.003 eV/Å, and found its force constants by perturbation theory, at 500 eV and Γ. They were interpolated to 4×4×4 wavevectors, with the long-ranged forces of the Born charges. A mode's diffusivity sums its couplings to the others by the heat flux, and we gave that sum's delta function a Gaussian's standard deviation of 1.6 meV, which is four spacings of the lower half of the modes. The modes have Bose–Einstein statistics, and the structure is frozen at every temperature. Anharmonicity, the long free paths of sound waves, any electrons' heat and a film's interfaces are left out.", "known_error": "It usually reads low, and it failed its check on films. For about 55 bulk oxide glasses at room temperature, it gave a median 0.8 of the measured value, and 0.65 to 1.1 for eight in ten. About a quarter of those were measured as diffusivities, which we multiplied by our own heat capacities. For 19 oxide and nitride films the median was 0.8 too, but that range was 0.5 to 1.6, and it predicted the changes between one laboratory's films no better than assuming none. In–Zn and In–Ga–Zn oxides read 0.45 to 0.75, and no oxide of Hf or Zr could be checked. Other temperatures are nearly unchecked, and the cold values can be much lower still, as Si₃N₄'s was at 100 K.", "at_300_k_w_per_m_k": 0.956, "along_x_y_and_z_at_300_k_w_per_m_k": [0.938, 1.05, 0.878], "by_temperature_w_per_m_k": {"100 K": 0.46, "150 K": 0.65, "200 K": 0.785, "250 K": 0.882, "300 K": 0.956, "400 K": 1.06, "500 K": 1.12, "600 K": 1.16}}, "dielectric_response": {"method": "Perturbation theory in r²SCAN+rVV10 by our DFT code, on a shifted 2×2×2 mesh, with the ions' part from the harmonic modes at Γ. One soft mode can dominate that part in a cell.", "known_error": "These weren't themselves checked against measurements. In 356 oxide cells both constants were a median 2% above those of a method in VASP, whose static constant erred by about 25% against measured oxides. That one was 1.6 to 1.8 times too high for five of nine films with much La or Zr, and only 0.4 to 0.6 of the four highest measured constants, those of Nb₂O₅, SrTa₂O₆, LaLuO₃ and a bismuth borate.", "electronic_dielectric_constant": 2.21, "static_dielectric_constant": 4.17, "mean_born_charges_e": {"Al": 2.62, "O": -1.62, "Si": 3.21}}, "run_times": ["r²SCAN+rVV10 relaxation, perturbation theory with a field and Allen–Feldman sums in our DFT code (96 atoms): 349 s on 16 vCPUs (AMD EPYC)."]}